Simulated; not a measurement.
{"formula": "Pr6CoBr10", "space_group": "P-1", "property": "relaxed structure and formation energy", "method": {"name": "r²SCAN+rVV10", "program": "our DFT code", "known_error": "On compounds with a large volume per atom in our tests, it missed measured formation enthalpies by 0.06 eV per atom and volumes by 1.7% on average. Its competing phases and elements may have used one too. Put on one zero, their energies agreed within 0.13 meV per atom in nine of ten, but about one magnetic run in fifty ended in another state."}, "notes": ["A learned potential took the relaxation's first steps, and DFT finished it. No distortion of lower symmetry was looked for, except any that an order of spins or orbitals brings, so the crystal may be unstable against one.", "The hull is built from a list of measured and predicted phases of these elements, in the same method. Most of those were relaxed by a learned potential and then loosely by DFT, which in a few left the potential's cell as it was.", "A label such as Pr1 counts that element's sites, in the structure's order.", "Our list of phases has no other structure of this formula, so none was compared.", "Pr is calculated as trivalent, with its 4f electrons held in the core, so their moment and levels are left out. Its PAW file is pslibrary's, regenerated with an added f projector that was set by agreement with VASP.", "Holding 4f in the core leaves false steps in formation energy from one lanthanide to the next. The energy above the hull mostly cancels these steps. A frozen 4f shell overstates the lanthanides' contraction. In our r²SCAN tests against measured cells, insulators' volumes were typically 2% too large with Pr or Nd and 1 to 2% too small with Dy to Tm, against 0.5% too large with Y, La or Lu.", "Its gap is called direct or indirect in the zone of the magnetic cell, which is twice as large as the crystal's primitive cell and folds its bands.", "Without a U, the gap in r²SCAN+rVV10 of a compound with moments on an open d shell can be several times too narrow.", "r²SCAN+rVV10 can choose the wrong magnetic order, or give one to a crystal that really has none."], "values": {"formation_energy_eV_per_atom": -1.771, "energy_above_hull_meV_per_atom": 0, "band_gap_eV": 0.39, "gap_is_direct": false, "least_direct_gap_eV": 0.43, "density_g_per_cm3": 4.92, "volume_Å3_per_atom": 33.78, "magnetic_order_without_4f_moments": "antiferromagnetic", "kind_of_order_is_decided_in_this_method": true, "net_moment_without_4f_moments_μB_per_formula_unit": 0.0, "dimensions_of_bonding": 3, "is_polar": false, "nearest_neighbours_Å": {"Pr–Co": 2.65, "Pr–Br": 2.9}, "neighbours": {"Pr1 and Pr2": "1 Co at 2.65 to 2.78 Å, 5 Br at 2.94 to 3.14 Å and 4 Pr at 3.78 to 4.00 Å", "Pr3": "1 Co at 2.81 Å, 5 Br at 2.90 to 3.16 Å and 1 Pr at 3.78 Å", "Co": "6 Pr (2 at 2.65, 2 at 2.78 and 2 at 2.81 Å) [octahedron]", "Br1, Br2 and Br3": "3 Pr at 2.98 to 3.16 Å", "Br4": "2 Pr at 2.90 and 2.94 Å (81° apart)", "Br5": "4 Pr (1 at 3.07, 1 at 3.10 and 2 at 3.11 Å)"}, "lowest_mixture_of_other_formulas": [{"formula": "Pr4CoBr5", "space_group": "C2/m", "share_of_atoms": 0.588, "formation_energy_eV_per_atom": -1.533, "structure_is_by_analogy": true}, {"formula": "Pr2Br5", "space_group": "P2_1/m", "share_of_atoms": 0.412, "formation_energy_eV_per_atom": -2.112, "structure_is_from": "the Materials Project"}], "energy_above_that_mixture_meV_per_atom": 0}, "structure": {"cell": {"a": 7.563, "b": 9.418, "c": 9.277, "alpha": 109.71, "beta": 107.2, "gamma": 97.54}, "sites": [["Pr", "2i", 0.0221, 0.9064, 0.704], ["Pr", "2i", 0.1259, 0.7475, 0.044], ["Pr", "2i", 0.3773, 0.1899, 0.1502], ["Co", "1a", 0, 0, 0], ["Br", "2i", 0.092, 0.8232, 0.3716], ["Br", "2i", 0.1868, 0.6346, 0.7243], ["Br", "2i", 0.2695, 0.4601, 0.0822], ["Br", "2i", 0.377, 0.2802, 0.481], ["Br", "2i", 0.4466, 0.084, 0.8196]], "relaxed_in": "r²SCAN+rVV10", "before_relaxation": {"source": "a calculated one from the Materials Project", "space_group": "P-1", "cell": {"a": 7.657, "b": 9.357, "c": 9.545, "alpha": 109.74, "beta": 106.98, "gamma": 97.02}, "sites": [["Pr", "2i", 0.0223, 0.8967, 0.6935], ["Pr", "2i", 0.1229, 0.7624, 0.0442], ["Pr", "2i", 0.3701, 0.1923, 0.1442], ["Co", "1a", 0, 0, 0], ["Br", "2i", 0.0921, 0.829, 0.3683], ["Br", "2i", 0.1963, 0.6371, 0.7345], ["Br", "2i", 0.2565, 0.4624, 0.0815], ["Br", "2i", 0.3716, 0.2809, 0.4686], ["Br", "2i", 0.4494, 0.0799, 0.8235]]}}, "notes_on_the_results": {"notes": ["Without a learned potential's first steps, DFT ends in a similar structure, which isn't clearly lower.", "The formation energy is relative to double hcp Pr, ferromagnetic fcc Co (lower in r²SCAN+rVV10 than its usual form) and solid Br₂.", "The spins lie 7.6 Å or more apart and hardly couple, so they would be paramagnetic at all but the lowest temperatures."]}, "run_times": {"relaxation_and_ground_state": ["The learned potential PET-OMat, first guess at the structure, which DFT may not use (17 atoms): 8 s on 4 vCPUs (Intel Xeon).", "Our DFT code, r²SCAN+rVV10 single point, 50 runs: from 8 s (17 atoms, 36 k-points, light settings) to 1.8 min (34 atoms, 48 k-points, spin-polarised) on 16 vCPUs (AMD EPYC), summing to 31 min.", "Our DFT code, r²SCAN+rVV10 relaxation, 4 runs (17 atoms, spin-polarised): from 19 s (16 k-points, 4 steps) to 61 s (36 k-points, 8 steps) on 16 vCPUs (AMD EPYC), summing to 2.5 min.", "Our DFT code, r²SCAN+rVV10 single point with band energies, 3 runs (34 atoms, 48 k-points, spin-polarised): from 2.1 min (bands at 30 k-points) to 3.6 min (bands at 84 k-points) on 16 vCPUs (AMD EPYC), summing to 8.2 min.", "Together these used 11 vCPU-hours."]}}